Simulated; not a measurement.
{"formula": "Ge4Se3S", "space_group": "P-1", "property": "a dopant's or impurity's charge states, levels and formation energy", "of": {"defect": "interstitial Pt"}, "series": ["Guests between the atoms in Ge4Se3S (P-1)", "Pt between the atoms in different crystals"], "results": {"r²SCAN+rVV10": {"method": {"name": "r²SCAN+rVV10 supercell at one k-point, searched from several starting structures in PBEsol, corrected for its size, and set against HSE06's band edges, with the energies of the states that are stable or nearly so from a larger supercell of 144 atoms at four k-points", "program": "VASP 6.6.1 for the supercells and the alignment of the band edges, and our DFT code for the host's permittivities, gap in HSE06 and competing phases, with our own scripts for the search, the relaxations and the size correction", "known_error": "As it's run here, against 10 measured levels of interstitials (all in Si or Ge), this method was 0.08 eV off on average, or 7% of the gap (18% at worst), where guessing mid-gap is 27% off. Any that it didn't find in the gap (2) count as at its edge. That passed our mark. As it's run here, against 33 measured levels of 4d and 5d metals on a site (21 in Si or Ge), this method was 0.18 eV off on average, or 14% of the gap (35% at worst), and mostly too high, where guessing mid-gap is 26% off. Any that it didn't find in the gap (5) count as at its edge. That passed our mark. The tests of the method as it's run here weren't blind: the calculation, and our rules for which values count, were refined after results on those cases had been seen, though nothing was fitted to them. Formation energies were checked only for 8 interstitial 3d metals in Si, and were 0.43 eV (16%) from measured ones on average, and mostly too low.", "formation_energies": "They are VASP's, all raised by 0.06 eV, which is our DFT code's difference from it on single points at a charge of 0, each with its own elements. That is because VASP's PAW files here are lighter."}, "values": {"host_band_gap_in_HSE06_eV": 1.46, "stable_charges": [2, 0], "further_charges_may_be_stable": true, "transition_levels": [{"charges": "+2/0", "above_valence_band_eV": 0.18, "below_conduction_band_eV": 1.27}], "formation_energy_with_fermi_level_at_valence_band_top_eV": {"+4": 2.03, "+3": 1.76, "+2": 1.27, "+1": 1.65, "0": 1.64}, "formation_energy_with_fermi_level_in_mid_gap_eV": 1.64, "growth_for_these_energies": {"favours_the_defect": "most", "chemical_potentials_from_elements_at_0_K_eV": {"Pt": -1.48}, "in_equilibrium_with": ["the phases into which the crystal would decompose, in its place", "elemental Ge", "solid GeS₂ from the Materials Project", "solid PtGeS from the Materials Project"]}}, "bader_charges": {"method": "Bader's partition of r²SCAN+rVV10's density in our DFT code, on VASP's structures and spins, in units of e. They are usually much smaller than formal charges.", "by_the_cell's_charge": {"+2": {"guest": -0.3, "nearest_neighbours": [{"element": "Ge", "count": 3, "mean_charge": 0.88, "in_the_perfect_crystal": 0.74}, {"element": "Se", "count": 1, "mean_charge": -0.53, "in_the_perfect_crystal": -0.68}, {"element": "S", "count": 1, "mean_charge": -0.74, "in_the_perfect_crystal": -0.86}]}, "0": {"guest": -0.38, "nearest_neighbours": [{"element": "Ge", "count": 3, "mean_charge": 0.77, "in_the_perfect_crystal": 0.74}, {"element": "Se", "count": 1, "mean_charge": -0.64, "in_the_perfect_crystal": -0.68}, {"element": "S", "count": 1, "mean_charge": -0.77, "in_the_perfect_crystal": -0.86}]}}}, "second_code": {"method": "Our DFT code repeated the stable states in r²SCAN+rVV10 as single points on VASP's structures and spins, with its own PAW files and its own energies of the elements. It then searched each for a lower electronic state, with the spin free and the atoms held. The structures, the band edges, any change in a larger supercell and any hydrogen-like estimate are taken from the first calculation, so those aren't checked.", "levels_above_valence_band": {"(+2/0)": {"VASP_eV": 0.18, "dft_eV": 0.19, "difference_as_percent_of_the_gap": 0.8}}, "formation_energy_from_the_elements_in_mid_gap": {"VASP_eV": 0.11, "dft_eV": 0.17, "difference_as_percent": 52.8}, "search_by_charge": {"+2": "It found no state more than 0.05 eV lower.", "0": "It found no state more than 0.05 eV lower."}}}, "HSE06": {"method": {"name": "HSE06 supercell at one k-point, with the atoms relaxed from where r²SCAN+rVV10 left them after a search in PBEsol, and corrected for its size, with r²SCAN+rVV10's changes of energy in a larger supercell of 144 atoms at four k-points", "program": "Our DFT code, after the semilocal runs in VASP 6.6.1, with our own scripts for the search, the relaxations and the size correction", "known_error": "As it's run here, against 9 measured levels of interstitials (all in Si or Ge), this method was 0.13 eV off on average, or 12% of the gap (28% at worst), where guessing mid-gap is 26% off. Any that it didn't find in the gap (2) count as at its edge. That missed our pass mark, since it lacked over a fifth of the levels. It gave no value for 1 more. As it's run here, against 33 measured levels of 4d and 5d metals on a site (21 in Si or Ge), this method was 0.12 eV off on average, or 10% of the gap (32% at worst), and mostly too high, where guessing mid-gap is 26% off. Any that it didn't find in the gap (6) count as at its edge. That passed our mark. The tests of the method as it's run here weren't blind: the calculation, and our rules for which values count, were refined after results on those cases had been seen, though nothing was fitted to them."}, "values": {"host_band_gap_eV": 1.46, "stable_charges": [2, 0], "further_charges_may_be_stable": true, "transition_levels": [{"charges": "+2/0", "above_valence_band_eV": 0.27, "below_conduction_band_eV": 1.2}]}}, "DD-RSH-CAM": {"method": {"name": "DD-RSH-CAM supercell at one k-point, with the atoms relaxed from where r²SCAN+rVV10 left them after a search in PBEsol, and corrected for its size, with r²SCAN+rVV10's changes of energy in a larger supercell of 144 atoms at four k-points", "program": "Our DFT code, after the semilocal runs in VASP 6.6.1, with our own scripts for the search, the relaxations and the size correction", "known_error": "As it's run here, against 9 measured levels of interstitials (all in Si or Ge), this method was 0.23 eV off on average, or 20% of the gap (54% at worst), and mostly too high, where guessing mid-gap is 26% off. Any that it didn't find in the gap (2) count as at its edge. That missed our pass mark, since it lacked over a fifth of the levels. It gave no value for 1 more. As it's run here, against 31 measured levels of 4d and 5d metals on a site (21 in Si or Ge), this method was 0.17 eV off on average, or 13% of the gap (32% at worst), and mostly too high, where guessing mid-gap is 25% off. Any that it didn't find in the gap (6) count as at its edge. That passed our mark. It gave no value for 2 more. The tests of the method as it's run here weren't blind: the calculation, and our rules for which values count, were refined after results on those cases had been seen, though nothing was fitted to them."}, "values": {"host_band_gap_eV": 1.41, "stable_charges": [2, 0], "further_charges_may_be_stable": true, "transition_levels": [{"charges": "+2/0", "above_valence_band_eV": 0.26, "below_conduction_band_eV": 1.15}]}}}, "formation_energy_from_the_elements_in_mid_gap": {"about": "The guest comes from its element at 0 K, and any atom that it replaces returns to its own, so no compound limits their chemical potentials. The Fermi level is in the middle of HSE06's gap, and each method has its own lowest charge there. The elements have r²SCAN's structures and magnetic orders in each method, but for weak moments and moves worth under 0.05 eV, and any change that r²SCAN found in a larger supercell is added in each. Unless it's noted otherwise, the r²SCAN and rev-vdW-DF2 values are VASP's, shifted by our DFT code's difference from it on single points in r²SCAN. The HSE06 value comes from the same code and supercells as its levels, with no dispersion forces. The rev-vdW-DF2 value comes from single points in VASP on r²SCAN's structures and spins, at each charge within 0.5 eV of the lowest in r²SCAN. HSE06's and rev-vdW-DF2's formation energies haven't been checked against measurements. HSE06's value rests on elemental Pt, and a hybrid is poorly suited to a metal with partly filled d bands.", "r²SCAN+rVV10": {"program": "VASP, shifted towards our DFT code", "charge": 0, "energy_eV": 0.17}, "HSE06": {"program": "our DFT code", "charge": 0, "energy_eV": 0.01, "by_charge_with_fermi_level_at_valence_band_top_eV": {"+2": -0.52, "0": 0.01}}, "rev-vdW-DF2": {"program": "VASP, shifted towards our DFT code", "charge": 0, "energy_eV": 0.28}, "agreement": {"on_the_sign": "too near zero to tell", "spread_eV": 0.27, "spread_as_percent_of_the_mean_size": 176}}, "explaining_quantities": {"about": "These are for the first supercell, and the charges that came out stable, except those whose energy is only an estimate. Each functional relaxes from the last one's structure, and stops once it's predicted to gain under 8 meV more (16 in r²SCAN, after its first step), so distances may be a few hundredths of an Å off its own minimum, or still the last one's. One k-point can split bonds that should be equal, by as much as 6% for a soft centre in a narrow gap, and so a splitting of that size doesn't show a real distortion. A guest's move off its site may be false too. Orbitals are Kohn–Sham ones at the supercell's one k-point, which misses the band edges, and count from that functional's own valence-band top with no correction for the cell's charge, so they aren't transition levels. The nearest atoms needn't all be bonded.", "host_band_edges_on_r²SCAN+rVV10's_structure_with_the_mean_potentials_aligned": {"r²SCAN+rVV10": {"valence_band_top_eV": 0.0, "conduction_band_bottom_eV": 1.1}, "HSE06": {"valence_band_top_eV": -0.16, "conduction_band_bottom_eV": 1.3}}, "host_static_permittivity_in_r²SCAN_principal_values": [17.0, 17.6, 21.9], "r²SCAN+rVV10": {"moments_and_shares": "within VASP's atomic spheres", "by_charge": {"+2": {"nearest_atoms_Å": {"Ge": [2.38, 2.43, 2.47], "S": [2.39], "Se": [2.58]}, "largest_move_of_a_host_atom_Å": 0.59, "the_cell's_moment_μB": 0, "highest_filled_orbital": {"eV": -0.22, "percent_on_the_guest": 1}, "lowest_empty_orbital": {"percent_on_the_guest": 23}}, "0": {"nearest_atoms_Å": {"S": [2.3], "Ge": [2.42, 2.46, 2.47], "Se": [2.85]}, "largest_move_of_a_host_atom_Å": 0.8, "the_cell's_moment_μB": 0, "highest_filled_orbital": {"eV": 0.08, "percent_on_the_guest": 9}, "lowest_empty_orbital": {"eV": 1.22, "percent_on_the_guest": 5}}}}, "HSE06": {"moments_and_shares": "Hirshfeld's and Voronoi's, in our DFT code", "by_charge": {"+2": {"nearest_atoms_Å": {"S": [2.37], "Ge": [2.4, 2.43, 2.51], "Se": [2.56]}, "largest_move_of_a_host_atom_Å": 0.61, "the_cell's_moment_μB": 0, "highest_filled_orbital": {"eV": -0.22, "percent_on_the_guest": 1}, "lowest_empty_orbital": {"eV": 1.1, "percent_on_the_guest": 16}}, "0": {"nearest_atoms_Å": {"S": [2.28], "Ge": [2.43, 2.48, 2.49], "Se": [2.84]}, "largest_move_of_a_host_atom_Å": 0.81, "the_cell's_moment_μB": 0, "highest_filled_orbital": {"eV": 0.11, "percent_on_the_guest": 6}, "lowest_empty_orbital": {"eV": 1.6, "percent_on_the_guest": 2}}}}, "DD-RSH-CAM": {"moments_and_shares": "Hirshfeld's and Voronoi's, in our DFT code", "by_charge": {"+2": {"nearest_atoms_Å": {"S": [2.37], "Ge": [2.4, 2.43, 2.51], "Se": [2.57]}, "largest_move_of_a_host_atom_Å": 0.6, "the_cell's_moment_μB": 0, "highest_filled_orbital": {"eV": -0.2, "percent_on_the_guest": 1}, "lowest_empty_orbital": {"eV": 1.07, "percent_on_the_guest": 14}}, "0": {"nearest_atoms_Å": {"S": [2.29], "Ge": [2.44, 2.48, 2.49], "Se": [2.86]}, "largest_move_of_a_host_atom_Å": 0.8, "the_cell's_moment_μB": 0, "highest_filled_orbital": {"eV": 0.11, "percent_on_the_guest": 6}, "lowest_empty_orbital": {"eV": 1.56, "percent_on_the_guest": 2}}}}}, "structure": {"host": {"relaxed_in": "r²SCAN+rVV10", "relaxed_by": "our DFT code", "cell": {"a": 5.879, "b": 5.879, "c": 11.485, "alpha": 101.76, "beta": 102.22, "gamma": 100.71}, "sites": [["Ge", "2i", 0.1277, 0.246, 0.1248], ["Ge", "2i", 0.2418, 0.616, 0.6208], ["Ge", "2i", 0.2437, 0.8702, 0.3798], ["Ge", "2i", 0.3627, 0.2547, 0.8678], ["Se", "2i", 0.2075, 0.697, 0.1512], ["Se", "2i", 0.2975, 0.8064, 0.8498], ["Se", "2i", 0.3033, 0.2989, 0.3545], ["S", "2i", 0.1889, 0.2112, 0.6502]], "starting_structure": "an ordered model of a disordered alloy, made by putting other elements into a structure from the Materials Project or the Crystallography Open Database and relaxing it with the learned potential PET-OMat"}, "defect_in_r²SCAN+rVV10": {"supercell_vectors_Å": [[-11.759, 0.017, -0.021], [3.539, -2.952, -10.849], [-3.71, -11.548, 0.007]], "the_16_nearest_atoms_from_the_guest_by_charge_Å": {"+2": [["Ge", 1.45, -1.01, 1.6], ["S", -1.06, 1.3, -1.7], ["Ge", 1.28, 1.34, -1.57], ["Ge", -0.56, -2.12, -1.14], ["Se", -1.97, -0.43, 1.62], ["S", 0.18, 2.5, 1.69], ["Ge", -2.22, 2.15, 1.4], ["Se", 2.76, -2.11, -1.59], ["S", 1.38, -3.31, 1.68], ["Se", -3.11, -2.04, -1.53], ["Se", 0.89, -0.42, 3.91], ["Ge", -1.04, -3.69, 1.36], ["Se", 3.83, -0.52, 1.6], ["Se", -0.22, -2.08, -3.69], ["Se", 1.62, 3.73, -1.57], ["Se", 2.08, 0.8, -3.78]], "0": [["S", -1.36, 1.18, -1.44], ["Ge", 1.34, -1.14, 1.65], ["Ge", -0.58, -2.17, -1.01], ["Ge", 2.03, 0.98, -1.01], ["Se", -2.1, -0.64, 1.82], ["S", 0.17, 2.24, 1.81], ["Ge", -2.26, 1.92, 1.6], ["Se", 2.73, -2.27, -1.41], ["Se", -3.16, -2.16, -1.41], ["S", 1.3, -3.47, 1.8], ["Se", 1.61, 3.53, -1.42], ["Ge", -1.25, 1.07, -3.8], ["Se", 2.07, 0.62, -3.53], ["Se", 0.83, -0.61, 4.01], ["Se", -0.24, -2.21, -3.54], ["Se", 3.76, -0.7, 1.75]]}}}, "notes": {"on all the methods": ["Charges from +4 to 0 were calculated, in a supercell of 64 atoms whose images lie 11.8 Å apart. There, at one mean-value k-point, away from Γ, VASP relaxed 168 defect structures with PBEsol, and then, with r²SCAN+rVV10, the best at each charge that the defect held. A relaxation stops, often at its first step in the second functional, once it is predicted to gain under 4 meV more in the first or 8 meV in the second (16 after its first step), and that gain is counted. One that runs out of steps may have up to 50 meV left. The size correction (after Kumagai and Oba) uses a static permittivity of 17 to 22 by axis. Of the structures in PBEsol, 96 began from random places, at charges of +3, +2, +1 and 0, and 21 of these came to no usable end. An earlier best structure at each such charge was also relaxed further in PBEsol, towards a tolerance of 0.2 meV. Where PBEsol left other forms near the best there, the lowest few were relaxed in r²SCAN+rVV10 too. Last, five in PBEsol began from the best structure of a nearby charge. That stage found no clearly lower state that is counted.", "Only its likeliest places and some random ones were calculated, so a lower one may have been missed.", "A guest that takes a host atom's site, and leaves that atom between the others, can count as this defect too, but the search often misses such forms. The values aren't compared with those of the two as separate defects, which may cost less.", "Only the nearest neighbours are listed, so longer bonds may be left out.", "Every value leaves out spin–orbit coupling, which in r²SCAN+rVV10 hardly changes the host's gap. It is strong in the 5d shell of Pt, so any level or spin that involves that shell is less sure.", "The host was relaxed with its symmetry kept. On a coarser k-mesh that both codes took, VASP's gap with the supercell's PAW files differs from our DFT code's in HSE06 by −0.006 eV (−0.4%), and in DD-RSH-CAM by +0.026 eV (+1.8%).", "DD-RSH-CAM's share of exact exchange comes from the electronic permittivity in r²SCAN, and wasn't made self-consistent. Fitted to the screening in the random-phase approximation on r²SCAN's bands, its inverse range is 1.24 Å⁻¹.", "The search can still miss a lower structure. In 91 settled defects of a random sample, twelve further random starting structures at each charge that they held lowered the least energy at some Fermi level by over 0.1 eV in 11, in r²SCAN's first supercell. The median of those falls was 0.4 eV (17% of the gap), and the largest 1.9 eV. Counting unstable charges too, 27 of 424 states fell by over 0.1 eV. This record's search had one more round than was tested there, and how often that still misses a structure wasn't measured.", "To scale any error here, 0.1 eV is 6.9% of this crystal's gap in HSE06. The tests and other runs of ours that the methods' notes cite mostly used earlier builds of the programs."], "on r²SCAN+rVV10": ["Aligned by the mean electrostatic potential, HSE06's valence-band top lies 0.16 eV below r²SCAN+rVV10's, and its conduction-band bottom 0.19 eV above r²SCAN+rVV10's, whose gap is 1.10 eV with the supercell's settings. Unless it is said below, a deep level stays put while those edges move, so its depth changes by that edge's shift.", "With r²SCAN+rVV10, VASP also relaxed the states that are stable or nearly so in a larger supercell, of 144 atoms whose images lie 15.6 Å apart, and corrected them likewise. That changed their energies by −0.01 eV at +2, +0.01 eV at +1 and −0.07 eV at 0. In that cell they and the perfect crystal were last relaxed with four k-points in place of one, which by itself changed their energies by up to 0.03 eV, except that a state with a trapped or a widely spread carrier kept one, and takes that change from a state without it. The results include those changes, while the structures and the relaxation that follows a capture are the first cell's. Any other charge takes the change of the nearest one that was repeated. Counting from the valence-band top, the first cell alone gave (+2/0) at 0.21 eV.", "The level (+2/0) takes more than one electron at once (negative U), and there the charge +1 lies 0.19 eV higher.", "At a charge of +2, it has 3 Ge at 2.38 to 2.47 Å, 1 S at 2.39 Å and 1 Se at 2.58 Å. At a charge of 0, it has 1 S at 2.30 Å, 3 Ge at 2.42 to 2.47 Å and 1 Se at 2.85 Å, and one S atom has moved 0.8 Å away from it.", "At a charge of +4 it or the atoms near it can rearrange, but the best such structure that was found misses being stable by 0.76 eV where it comes nearest: it has 3 Ge at 2.39 to 2.47 Å, 1 S at 2.52 Å and 2 Se at 2.60 Å, and one Ge atom has moved 0.9 Å away from it.", "These energies put the crystal 31 meV per atom above its competing phases of other formulas, so it is taken as level with them, which narrows the chemical potentials' range or fixes them. From its element at 0 K, whatever else that would form, it costs 1.48 eV less.", "The following capture's numbers are only for information, and aren't settled, since a carrier has a wide orbital, which so small a cell confines. At a charge of +2 the defect can capture an electron from the conduction-band bottom, which frees 1.08 eV. The atoms then move, by 9.2 amu^½ Å in mass-weighted distance. Any error in HSE06's gap passes into these energies. So this capture's relaxation probably includes a step from one well to another, which one pair of parabolas doesn't describe, and no phonon energy, Huang–Rhys factor, barrier or width is given. This capture is at the level (+2/+1), 0.38 eV above the valence-band top and 1.08 eV below the conduction-band bottom. That isn't among the levels above, since the state at a charge of +1 misses being stable by 0.19 eV where it comes nearest. In that state, with one unpaired electron and 31% of the atoms' spin on two Ge, one Pt and one Se, it has 1 S at 2.32 Å, 3 Ge at 2.41 to 2.48 Å and 1 Se at 2.77 Å, and one S atom has moved 0.8 Å away from it.", "Where Pt has a partly filled d or f shell, its levels are less sure, since r²SCAN misplaces such a shell. No run was made at a negative charge, since the search stops where PBEsol shows no level of the defect's own for more electrons, so such a state isn't ruled out. That near the valence-band top, and at so high a charge, (+2/0) may not lie in the gap at all, given the error of the correction for the cell's size.", "The size correction reaches 1.7 eV in the first supercell, so the energy at a charge of +4 is less sure.", "The chemical potentials rest on energies at 0 K in r²SCAN+rVV10, by our DFT code, of the elements, the host and any competing phases, each relaxed within its symmetry and searched for lower magnetic states in small cells. Those phases were picked from lists of known and predicted crystals by earlier calculations and learned potentials' estimates, so one may have been missed. Unmeasured cells that seem to be only the host with a little of the guest weren't counted."], "on HSE06": ["Our DFT code then relaxed the perfect cell and five of the defect's structures in HSE06, on the same lattice but without dispersion forces. The perfect cell's atoms moved by up to 0.02 Å, which gained 0.02 eV, and the defect's structures were given the same moves beforehand. The valence-band top and the gap of 1.47 eV are HSE06's by our DFT code for the crystal's own cell, whose atoms were relaxed likewise, but on a k-mesh and with its symmetry kept. That widened the gap by 0.01 eV.", "At each structure's end our DFT code searched for a lower electronic state, with the net spin free. The atoms were held in that search, so it can miss a state that is lower only once they have moved. For the states that count it found none more than 0.03 eV lower.", "With r²SCAN+rVV10, VASP also relaxed the states that are stable or nearly so in a larger supercell, of 144 atoms whose images lie 15.6 Å apart, and corrected them likewise. That changed their energies by −0.01 eV at +2, +0.01 eV at +1 and −0.07 eV at 0. In that cell they and the perfect crystal were last relaxed with four k-points in place of one, which by itself changed their energies by up to 0.03 eV, except that a state with a trapped or a widely spread carrier kept one, and takes that change from a state without it. HSE06 wasn't run in that cell, and its energies at those charges are given the same changes. Any other charge takes the change of the nearest one that was repeated.", "As the Fermi level rises through the gap, the defect's charge goes from +2 to 0. (+2/0) lies 0.27 eV above the valence-band top and 1.20 eV below the conduction-band bottom. It takes more than one electron at once (negative U), and there the charge +1 lies 0.12 eV higher. No negative state was found to be stable in the gap.", "Counting from the valence-band top, the study from r²SCAN+rVV10's energies, in HSE06's gap of 1.46 eV on r²SCAN's structure, has (+2/0) at 0.18 eV.", "At a charge of +2, it has 1 S at 2.37 Å, 3 Ge at 2.40 to 2.51 Å and 1 Se at 2.56 Å. At a charge of 0, it has 1 S at 2.28 Å, 3 Ge at 2.43 to 2.49 Å and 1 Se at 2.84 Å, and one S atom has moved 0.8 Å away from it.", "At a charge of +4 it can rearrange, but the best such structure that was found misses being stable by 0.65 eV where it comes nearest: it has 3 Ge at 2.41 to 2.47 Å, 1 S at 2.49 Å and 2 Se at 2.58 Å, and one Ge atom has moved 0.9 Å away from it.", "The defect's own relaxation in HSE06 gained 0.03 eV at +4, 0.03 eV at +3, 0.03 eV at +2, 0.03 eV at +1 and 0.03 eV at 0.", "The following capture's numbers are only for information, and aren't settled, since one of its two states isn't counted as stable. At a charge of +2 the defect can capture an electron from the conduction-band bottom, which frees 1.08 eV. The atoms then move, by 9.1 amu^½ Å in mass-weighted distance, and give 0.42 eV to phonons, so the emission peaks at 0.66 eV. Of that relaxation, 0.04 eV is the correction for the cell's size, mostly for the ions' polarisation beyond it. The motion and its forces are only those within the cell. Any error in HSE06's gap passes into these energies. So this capture's relaxation probably includes a step from one well to another, which one pair of parabolas doesn't describe, and no phonon energy, Huang–Rhys factor, barrier or width is given. This capture is at the level (+2/+1), 0.39 eV above the valence-band top and 1.08 eV below the conduction-band bottom. That isn't among the levels above, since the state at a charge of +1 misses being stable by 0.12 eV where it comes nearest. In that state, with one unpaired electron, it has 1 S at 2.31 Å, 3 Ge at 2.43 to 2.50 Å and 1 Se at 2.75 Å, and one S atom has moved 0.8 Å away from it.", "Where Pt has a partly filled d or f shell, its levels are less sure, since its starting structures and spins come from semilocal functionals, and a hybrid too can misplace such a shell. No run was made at a negative charge, since the search stops where PBEsol shows no level of the defect's own for more electrons, so such a state isn't ruled out. That near the valence-band top, and at so high a charge, (+2/0) may not lie in the gap at all, given the error of the correction for the cell's size."], "on DD-RSH-CAM": ["Our DFT code then relaxed the perfect cell and five of the defect's structures in DD-RSH-CAM, on the same lattice but without dispersion forces. The perfect cell's atoms moved by up to 0.02 Å, which gained 0.01 eV, and the defect's structures were given the same moves beforehand. The valence-band top and the gap of 1.41 eV are DD-RSH-CAM's by our DFT code for the crystal's own cell, whose atoms were relaxed likewise, but on a k-mesh and with its symmetry kept. That hardly changed the gap. DD-RSH-CAM's share of exact exchange falls from 100% at short range to 8% at long range, which is the inverse of the crystal's electronic permittivity, and is half way between at 0.4 Å.", "At each structure's end our DFT code searched for a lower electronic state, with the net spin free. The atoms were held in that search, so it can miss a state that is lower only once they have moved. For the states that count it found none more than 0.03 eV lower.", "With r²SCAN+rVV10, VASP also relaxed the states that are stable or nearly so in a larger supercell, of 144 atoms whose images lie 15.6 Å apart, and corrected them likewise. That changed their energies by −0.01 eV at +2, +0.01 eV at +1 and −0.07 eV at 0. In that cell they and the perfect crystal were last relaxed with four k-points in place of one, which by itself changed their energies by up to 0.03 eV, except that a state with a trapped or a widely spread carrier kept one, and takes that change from a state without it. DD-RSH-CAM wasn't run in that cell, and its energies at those charges are given the same changes. Any other charge takes the change of the nearest one that was repeated.", "As the Fermi level rises through the gap, the defect's charge goes from +2 to 0. (+2/0) lies 0.26 eV above the valence-band top and 1.15 eV below the conduction-band bottom. It takes more than one electron at once, but there the charge +1 lies 0.09 eV higher, so near that a negative U isn't shown. No negative state was found to be stable in the gap.", "Counting from the valence-band top, the study from r²SCAN+rVV10's energies, in HSE06's gap of 1.5 eV, has (+2/0) at 0.18 eV. That puts (+2/0) 1.27 eV below HSE06's conduction-band bottom.", "At a charge of +2, it has 1 S at 2.37 Å, 3 Ge at 2.40 to 2.51 Å and 1 Se at 2.57 Å. At a charge of 0, it has 1 S at 2.29 Å, 3 Ge at 2.44 to 2.49 Å and 1 Se at 2.86 Å, and one S atom has moved 0.8 Å away from it.", "At a charge of +4 it can rearrange, but the best such structure that was found misses being stable by 0.67 eV where it comes nearest: it has 3 Ge at 2.41 to 2.47 Å, 1 S at 2.51 Å and 2 Se at 2.59 Å, and one Ge atom has moved 0.9 Å away from it.", "The defect's own relaxation in DD-RSH-CAM gained 0.02 eV at +4, 0.02 eV at +3, 0.02 eV at +2, 0.03 eV at +1 and 0.04 eV at 0.", "The following capture's numbers are only for information, and aren't settled, since one of its two states isn't counted as stable. At a charge of +2 the defect can capture an electron from the conduction-band bottom, which frees 1.06 eV. The atoms then move, by 9.2 amu^½ Å in mass-weighted distance, and give 0.40 eV to phonons, so the emission peaks at 0.67 eV. Of that relaxation, 0.04 eV is the correction for the cell's size, mostly for the ions' polarisation beyond it. The motion and its forces are only those within the cell. Any error in DD-RSH-CAM's gap passes into these energies. So this capture's relaxation probably includes a step from one well to another, which one pair of parabolas doesn't describe, and no phonon energy, Huang–Rhys factor, barrier or width is given. This capture is at the level (+2/+1), 0.35 eV above the valence-band top and 1.06 eV below the conduction-band bottom. That isn't among the levels above, since the state at a charge of +1 misses being stable by 0.09 eV where it comes nearest. In that state, with one unpaired electron and 30% of the atoms' spin on two Ge, one Pt and one Se, it has 1 S at 2.31 Å, 3 Ge at 2.43 to 2.50 Å and 1 Se at 2.77 Å, and one S atom has moved 0.8 Å away from it.", "Where Pt has a partly filled d or f shell, its levels are less sure, since its starting structures and spins come from semilocal functionals, and a hybrid too can misplace such a shell. No run was made at a negative charge, since the search stops where PBEsol shows no level of the defect's own for more electrons, so such a state isn't ruled out. That near the valence-band top, and at so high a charge, (+2/0) may not lie in the gap at all, given the error of the correction for the cell's size."]}, "run_times": ["HSE06 single point, with a search for lower states, in our DFT code, 2 runs (64 to 65 atoms): 359 to 949 s each on 8 vCPUs (AMD EPYC, Intel Xeon).", "HSE06 relaxation, with a search for lower states, in our DFT code, 6 runs (64 to 65 atoms): 195 to 758 s each on 8 vCPUs (AMD EPYC).", "HSE06 band edges of the host in our DFT code, 2 runs (16 atoms): 47 to 88 s each on 16 vCPUs (Intel Xeon).", "HSE06 relaxation of the host's own cell in our DFT code (16 atoms): 236 s on 8 vCPUs (Intel Xeon).", "DD-RSH-CAM single point, with a search for lower states, in our DFT code, 2 runs (64 to 65 atoms): 412 to 417 s each on 8 vCPUs (AMD EPYC).", "DD-RSH-CAM relaxation, with a search for lower states, in our DFT code, 6 runs (64 to 65 atoms): 505 to 1,843 s each on 8 vCPUs (AMD EPYC, Intel Xeon).", "DD-RSH-CAM band edges of the host in our DFT code, 2 runs (16 atoms): 44 to 118 s each on 16 vCPUs (Intel Xeon).", "DD-RSH-CAM relaxation of the host's own cell in our DFT code (16 atoms): 495 s on 8 vCPUs (Intel Xeon).", "HSE06 single point of a reference in our DFT code (1 atoms): 9 s on 8 vCPUs (AMD EPYC).", "r²SCAN+rVV10 single point, with a search for lower states, in our DFT code, 3 runs (64 to 65 atoms): 72 to 87 s each on 8 vCPUs (AMD EPYC).", "r²SCAN+rVV10 single point of a reference in our DFT code (1 atoms): 4 s on 8 vCPUs (AMD EPYC)."]}